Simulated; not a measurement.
{"formula": "CeNiC2", "space_group": "Amm2", "property": "a calculation that gave no result", "of": "relaxed structure and ground state", "method": {"name": "optB86b-vdW", "program": "VASP 6.6.1", "in_general": "The crystal is relaxed with density functional theory in VASP, a plane-wave PAW code, using optB86b-vdW, a nonlocal van der Waals functional, with spin. DFT starts from a learned potential's guess (PET-MAD or PET-OMat) where that lies near the starting structure, and from the starting structure too where the guess goes far. A few collinear magnetic orders are tried wherever a moment survives, and the relaxation keeps the starting symmetry unless such an order lowers it. All this is at 0 K, for perfectly ordered crystals, without zero-point energy, spin–orbit coupling or a Hubbard U. VASP gives the energies, forces and stresses, and our own optimiser moves the atoms and the cell, with the stress corrected for the finite cutoff."}, "notes": ["Its times may leave out other runs that it had begun."], "structure": {"relaxed_in": null, "starting_structure": "a calculated one from the Materials Project", "before_relaxation": {"space_group": "Amm2", "cell": {"a": 3.863, "b": 4.509, "c": 6.059}, "sites": [["Ce", "2a", 0, 0, 0], ["Ni", "2b", 0.5, 0, 0.3945], ["C", "4e", 0.5, 0.1526, 0.7037]]}}, "notes_on_the_results": {"notes": ["The electrons settled in another state when the bands were calculated."]}, "run_times": {"this_calculation": ["VASP, optB86b-vdW single point, 16 runs: from 48 s (4 atoms, 576 k-points, light settings) to 15 min (8 atoms, 1,080 k-points, spin-polarised) on 16 vCPUs, summing to 66 min.", "VASP, optB86b-vdW single point (16 atoms, 180 k-points, spin-polarised, light settings): 11 min on 32 vCPUs (AMD EPYC).", "The learned potential PET-OMat, finite-difference Hessian to precondition DFT's relaxation, 8 runs: from 8 s (8 atoms) to 14 s (4 atoms) on 4 vCPUs (AMD EPYC), summing to 81 s.", "VASP, optB86b-vdW relaxation, 8 runs: from 4.7 min (4 atoms, 384 k-points, spin-polarised, 5 steps) to 36 min (4 atoms, 2,016 k-points, 8 steps) on 16 vCPUs, summing to 1.9 h.", "VASP, optB86b-vdW single point with band energies (8 atoms, 1,080 k-points, bands at 208 k-points, spin-polarised): 20 min on 16 vCPUs (AMD EPYC).", "Together these used 60 vCPU-hours."]}}